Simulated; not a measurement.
{"formula": "YPdF6", "space_group": "P-1", "property": "phonon spectrum", "method": {"name": "harmonic phonons by finite displacements in r²SCAN", "program": "The DFT code for the forces and phonopy 4.13 for the interpolation, with our own scripts for the force constants and sums", "known_error": "In our tests of r²SCAN on magnetic insulators, mostly with a U, the highest optical frequency at Γ, without any longitudinal shift, was typically 1% from the measured one and at worst 35% (17 crystals), and the entropy, which lacks the spins' part, up to 22% too low (4)."}, "notes": ["The force constants are from frozen waves at 8 distinct wavevectors, on a superlattice that is at least 10 Å across.", "The LO–TO splitting is from Born charges and ε∞ found by perturbation theory with PBEsol+U, on the crystal as relaxed in PBEsol+U, with a U of 3.5 eV on Pd, so the longitudinal modes and the highest frequency are less sure than the rest.", "The optical frequencies at Γ are without the shift of the longitudinal modes.", "The sums over the modes are given whether or not the crystal survives to each temperature, and leave out anharmonicity, thermal expansion and the spins' part.", "An instability between the calculated wavevectors could be missed, as could a weak one to a uniform strain.", "The Debye temperature is that of a Debye spectrum with the same mean frequency, and can lie far from the usual one, which rests on the sound waves.", "A negative frequency is an imaginary one.", "Wavevectors q are in the reciprocal axes of the conventional cell.", "The remaining notes are on the crystal's structure and ground state.", "r²SCAN can choose the wrong magnetic order, or give one to a crystal that really has none."], "caution": "Some of these results are doubtful; see the notes after them.", "structure": {"cell": {"a": 5.112, "b": 5.278, "c": 5.704, "alpha": 90.11, "beta": 115.66, "gamma": 117.79}, "sites": [["Y", "1a", 0, 0, 0], ["Pd", "1g", 0, 0.5, 0.5], ["F", "2i", 0.141, 0.4034, 0.2605], ["F", "2i", 0.1497, 0.2711, 0.7364], ["F", "2i", 0.4885, 0.8925, 0.7518]], "relaxed_in": "r²SCAN", "starting_structure": "a calculated one from the Alexandria database"}, "values": {"has_imaginary_modes": false, "highest_frequency_cm-1": 621, "optical_frequencies_at_gamma_cm-1": [102, 106, 126, 143, 159, 172, 201, 207, 223, 226, 240, 256, 294, 310, 318, 318, 401, 448, 515, 516, 583], "highest_longitudinal_frequency_at_gamma_cm-1": 621, "frequencies_at_zone_boundary_cm-1": {"q = (1/2, 1/2, 1/2)": [28, 57, 65, 94, 117, 120, 142, 153, 162, 173, 211, 216, 218, 235, 261, 312, 321, 331, 396, 400, 498, 519, 529, 570], "q = (1/2, 0, 0)": [37, 38, 74, 94, 103, 109, 145, 157, 158, 200, 209, 211, 223, 235, 268, 302, 313, 316, 352, 400, 507, 516, 525, 577], "q = (0, 1/2, 0)": [44, 65, 75, 99, 109, 117, 119, 143, 177, 191, 213, 228, 239, 257, 274, 288, 306, 308, 316, 440, 445, 529, 572, 594], "q = (1/2, 0, 1/2)": [46, 72, 86, 89, 107, 118, 128, 155, 170, 182, 194, 247, 247, 256, 266, 296, 298, 300, 317, 443, 445, 533, 570, 594], "q = (0, 1/2, 1/2)": [46, 50, 68, 99, 124, 124, 127, 155, 158, 170, 204, 216, 233, 236, 256, 305, 323, 331, 397, 402, 495, 519, 529, 570], "q = (1/2, 1/2, 0)": [57, 76, 80, 81, 99, 111, 125, 140, 173, 180, 220, 237, 245, 260, 268, 292, 292, 292, 320, 443, 447, 529, 573, 600], "q = (0, 0, 1/2)": [58, 61, 89, 99, 105, 124, 130, 137, 170, 177, 212, 224, 234, 259, 284, 289, 304, 304, 306, 442, 446, 529, 580, 611]}, "dispersion_cm-1": {"(ζ, 0, 0)": {"ζ = 0": [0, 0, 0, 105, 106, 126, 149, 160, 172, 202, 207, 223, 228, 240, 256, 294, 310, 318, 321, 448, 509, 515, 551, 583], "ζ = 1/8*": [-15, 8, 26, 98, 109, 127, 140, 159, 170, 200, 208, 225, 233, 242, 258, 285, 310, 317, 323, 444, 510, 515, 549, 582], "ζ = 1/4*": [-10, 19, 55, 94, 108, 119, 132, 160, 168, 200, 206, 223, 232, 243, 263, 282, 310, 317, 329, 429, 512, 515, 542, 580], "ζ = 3/8*": [28, 32, 80, 93, 97, 111, 138, 158, 165, 200, 206, 220, 223, 237, 267, 296, 312, 317, 342, 410, 511, 516, 530, 577], "ζ = 1/2": [37, 38, 74, 94, 103, 109, 145, 157, 158, 200, 209, 211, 223, 235, 268, 302, 313, 316, 352, 400, 507, 516, 525, 577]}, "(0, ζ, 0)": {"ζ = 0": [0, 0, 0, 102, 106, 126, 148, 166, 182, 202, 207, 223, 227, 240, 256, 297, 312, 318, 342, 435, 448, 515, 583, 591], "ζ = 1/8*": [22, 26, 31, 90, 106, 136, 147, 162, 171, 196, 212, 222, 230, 248, 258, 296, 310, 313, 341, 435, 449, 517, 581, 592], "ζ = 1/4*": [43, 49, 60, 74, 103, 138, 146, 154, 160, 194, 213, 223, 233, 259, 267, 292, 303, 307, 336, 435, 449, 522, 578, 593], "ζ = 3/8*": [51, 59, 69, 89, 102, 124, 134, 146, 171, 192, 213, 226, 237, 258, 281, 285, 298, 307, 326, 437, 448, 527, 574, 594], "ζ = 1/2": [44, 65, 75, 99, 109, 117, 119, 143, 177, 191, 213, 228, 239, 257, 274, 288, 306, 308, 316, 440, 445, 529, 572, 594]}, "(0, 0, ζ)": {"ζ = 0": [0, 0, 0, 106, 110, 126, 150, 159, 180, 201, 207, 223, 230, 240, 256, 294, 317, 318, 324, 436, 448, 516, 583, 610], "ζ = 1/8*": [22, 27, 33, 103, 110, 123, 150, 157, 175, 202, 204, 222, 237, 243, 257, 293, 313, 315, 324, 437, 448, 518, 582, 611], "ζ = 1/4*": [41, 49, 64, 97, 105, 121, 144, 149, 171, 195, 206, 221, 238, 258, 260, 291, 305, 311, 321, 439, 448, 523, 581, 611], "ζ = 3/8*": [54, 60, 85, 97, 101, 122, 136, 141, 170, 183, 210, 222, 236, 259, 276, 289, 301, 307, 314, 441, 447, 527, 580, 611], "ζ = 1/2": [58, 61, 89, 99, 105, 124, 130, 137, 170, 177, 212, 224, 234, 259, 284, 289, 304, 304, 306, 442, 446, 529, 580, 611]}}, "density_of_states": {"bin_width_cm-1": 40, "percent_of_modes": [2, 10, 11, 10, 8, 12, 9, 11, 5, 1, 4, 4, 2, 4, 7, 1]}, "mean_frequency_cm-1": 256, "mean_frequency_by_element_cm-1": {"Y": 180, "Pd": 228, "F": 273}, "debye_temperature_of_the_mean_frequency_K": 490, "widest_gap_cm-1": 0, "zero_point_energy_meV_per_atom": 47.5, "vibrational_free_energy_meV_per_atom": {"50 K": 47, "100 K": 44, "200 K": 29, "298 K": 5, "600 K": -107, "1000 K": -314}, "vibrational_entropy_J_per_K_mol_atoms": {"50 K": 3.1, "100 K": 8.7, "200 K": 19.2, "298 K": 27.3, "600 K": 43.3, "1000 K": 55.7}, "isochoric_heat_capacity_J_per_K_mol_atoms": {"50 K": 5.3, "100 K": 11.6, "200 K": 18.5, "298 K": 21.4, "600 K": 23.9, "1000 K": 24.6}, "isochoric_specific_heat_at_298_K_J_per_g_K": 0.554, "mean_on_site_force_constant_N_per_m": {"Y": 243, "Pd": 501, "F": 111}, "rms_displacement_along_one_axis_at_298_K_Å": null, "rms_displacement_along_one_axis_at_0_K_Å": null, "rms_displacement_by_axis_at_298_K_Å": null}, "ground_state": {"method": "r²SCAN", "program": "dft", "energy_above_hull_meV_per_atom": 108, "magnetic_order": "antiferromagnetic"}, "notes_on_the_results": {"notes": ["No mode is imaginary at the wavevectors that were calculated. Between them the interpolation dips to 18i cm⁻¹ in a few modes, which is probably its own error. Calculated directly at q = (1/5, 0, 0), where it gave 16i, the lowest mode is 20 cm⁻¹.", "The zone's boundary is listed only where a wave doubles the cell. The softest mode there has 34% of its kinetic energy on F, 33% on Pd and 33% on Y.", "The spectrum has no gap wider than 6 cm⁻¹.", "The displacements are unsettled and may be far off, and the sums at 50 to 200 K are less sure than the rest, since they rest on the longest waves, which the interpolation makes too soft.", "The forces are those of its calculated antiferromagnetic order at 0 K.", "The dispersion's lines are in the reciprocal axes of the conventional cell, and run from Γ up to the wave that doubles the primitive cell. A point with * is interpolated, which is least sure for the lowest branches, and can make a real mode imaginary. At ζ = 0 the longitudinal modes have their shift for that direction. Here the interpolation may well make the lowest modes too soft.", "The remaining notes are on the crystal's structure and ground state.", "The crystal's relaxation began in space group R-3 with 8 atoms in the primitive cell, and didn't keep that symmetry.", "Without a U, the gap in r²SCAN of a compound with moments on an open d shell can be several times too narrow."]}, "run_times": {"this_property": ["r²SCAN single point, 137 runs (spin-polarised): from 9 s (16 atoms, 108 k-points) to 5.1 min (80 atoms, 24 k-points) on 16 vCPUs, summing to 2.5 h.", "PBEsol+U single point, 4 runs (16 atoms, spin-polarised): from 10 s (24 k-points, light settings) to 22 s (48 k-points) on 4 vCPUs (Intel Xeon), summing to 63 s.", "PBEsol+U single point (16 atoms, 168 k-points, spin-polarised): 34 s on 16 vCPUs (Intel Xeon).", "PBEsol+U search for the lowest filling of the orbitals, 2 runs (16 atoms, spin-polarised, light settings): 11 s (12 k-points) and 32 s (18 k-points) on 4 vCPUs (Intel Xeon).", "PBEsol+U relaxation (16 atoms, 48 k-points, spin-polarised, 10 steps): 32 s on 16 vCPUs (Intel Xeon).", "PBEsol+U single point with band energies, 3 runs (16 atoms, 168 k-points, spin-polarised): from 13 s (bands at 59 k-points) to 46 s (bands at 144 k-points) on 16 vCPUs, summing to 93 s.", "PBEsol+U DFPT permittivity and Born charges with their ground state (16 atoms, 108 k-points, further k-points of its own for the field's response, spin-polarised): 1.7 min on 16 vCPUs (Intel Xeon).", "phonopy, phonon spectrum and thermal properties from given force constants (8 atoms): 3 s on 4 vCPUs (AMD EPYC).", "phonopy, phonon density of states from given force constants (8 atoms): 3 s on 4 vCPUs (AMD EPYC).", "phonopy, phonon dispersion from given force constants (8 atoms): 2 s on 4 vCPUs (AMD EPYC).", "Together these used 41 vCPU-hours."]}}